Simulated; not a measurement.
{"formula": "Pb2ZrTiO6", "space_group": "Cm", "property": "second-order optical susceptibility", "method": {"name": "r²SCAN perturbation theory to third order, for the electrons at low frequency with the ions held", "program": "The DFT code, with our own scripts for the figures over directions", "known_error": "In our tests on 17 crystals with gaps over 1.5 eV in r²SCAN, a main entry was typically 15% from the one measured with infrared light and at worst 3 times it, in NaNO₂, and small entries were far rougher."}, "notes": ["The response has local fields but no excitons, and keeps r²SCAN's own gap, which is about 3.2 eV on its k-mesh, though a mesh can miss the band edges.", "d is half of χ⁽²⁾, in Voigt's notation with x, y and z along a, b and c. Symmetry, and Kleinman's at low frequency, gives the entries that aren't listed, and all change sign in the inverted crystal.", "A powder's d is Kurtz and Perry's root mean square over orientations, which ignores phase matching. The largest d is a size, without its sign.", "Where a cation has a lone pair, as Pb, Bi and Sn can, r²SCAN can greatly overstate the polar distortion, as it did in PbTiO₃ and Sn₂P₂S₆.", "The tests that give the known error had no compound of Pb.", "The values leave out spin–orbit coupling.", "The remaining notes are on the crystal's structure and ground state.", "In a wide-gap oxide of Ti, V, Nb, Ta, Mo or W, the gap in r²SCAN is typically 0 to 15% below the measured edge of absorption, by our tests.", "With spin–orbit coupling a gap in r²SCAN is usually too narrow, so it needn't be nearer the real one than the gap without."], "caution": "The crystal's structure or ground state is in some doubt; see the notes after the results.", "values": {"powder_d_pm_per_V": 7.88, "largest_d_with_pump_and_harmonic_polarised_alike_pm_per_V": 13.5, "light_polarised_for_that_d": "at θ = 41° from z and φ = 180° from x", "d_pm_per_V": {"d13": -9.69, "d11": -8.54, "d12": 3.31, "d32": 2.02, "d33": 1.21, "d31": -0.27}, "refractive_indices_for_light_polarised": {"at θ = 79° from z and φ = 180° from x": 2.321, "at θ = 11° from z and φ = 0° from x": 2.435, "along b": 2.458}, "miller_ratio_pm_per_V": 0.072}, "measured": ["Measured on PbZr0.5Ti0.5O3 (alloy, P4mm): refractive index 2.54 (film, ellipsometry at 633 nm)."], "structure": {"cell": {"a": 5.962, "b": 5.804, "c": 7.983, "beta": 90.44}, "sites": [["Pb", "2a", 0, 0, 0], ["Pb", "2a", 0.001, 0, 0.5207], ["Zr", "2a", 0.4454, 0, 0.2727], ["Ti", "2a", 0.4693, 0, 0.7731], ["O", "2a", 0.3984, 0, 0.0136], ["O", "2a", 0.4001, 0, 0.5399], ["O", "4b", 0.1559, 0.2506, 0.7797], ["O", "4b", 0.1641, 0.2363, 0.2844]], "relaxed_in": "r²SCAN", "starting_structure": "a calculated one from the Materials Project"}, "ground_state": {"method": "r²SCAN", "program": "dft", "energy_above_hull_meV_per_atom": 29, "magnetic_order": "none"}, "notes_on_the_results": {"notes": ["Miller's ratio is the powder's d over the cube of the mean linear susceptibility. The run bounds its own numerical error at 0.02 pm/V in an entry of d.", "The remaining notes are on the crystal's structure and ground state.", "The crystal's relaxation began in space group P1 with 10 atoms in the primitive cell, and ended within 0.03 Å of the higher symmetry of space group Cm.", "Another structure of this formula, one from the Materials Project in space group P4mm, lies 8 meV per atom below the crystal."]}, "run_times": {"this_property": ["r²SCAN DFPT Raman tensors and χ⁽²⁾ with their ground state (10 atoms, 32 k-points, 108-point k-mesh for the density and further k-points of its own for the field's response): 2.6 min on 16 vCPUs (AMD EPYC)."]}}